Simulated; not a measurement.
{"formula": "La4Au2In5", "space_group": "P2/m", "property": "relaxed structure and formation energy", "method": {"name": "r²SCAN", "program": "our DFT code", "known_error": "On alloys and other crystals with few anions or none in our tests, it missed measured formation enthalpies by 0.05 eV per atom and volumes by 1.5% on average. Its competing phases and elements may have used any of our builds. Put on one zero, their energies agreed within 0.13 meV per atom in nine of ten, but about one magnetic run in fifty ended in another state."}, "notes": ["A learned potential took the relaxation's first steps, and DFT finished it. No distortion of lower symmetry was looked for, except any that an order of spins or orbitals brings, so the crystal may be unstable against one.", "The values with spin–orbit coupling rest on a further run, with no atom moved. All the others leave it out. In our tests on six compounds, our DFT code and VASP differed by 0.01 eV per atom on average in the coupling's effect on the formation energy.", "The hull is built from a list of measured and predicted phases of these elements, in the same method. Most of those were relaxed by a learned potential and then loosely by DFT, which in a few left the potential's cell as it was.", "In our tests the cohesive energies of 22 transition metals missed by 0.4 eV per atom on average, and a compound carries its elements' errors in proportion.", "The states at the Fermi level are averaged over about 0.1 eV.", "A label such as La1 counts that element's sites, in the structure's order.", "The formation energy is relative to double hcp La, fcc Au and tetragonal In.", "Our list of phases has no other structure of this formula, so none was compared."], "values": {"formation_energy_eV_per_atom": -0.695, "energy_above_hull_meV_per_atom": 89, "cohesive_energy_eV_per_atom": 3.84, "band_gap_eV": 0.0, "states_at_fermi_level_per_eV_per_atom": 0.74, "unenhanced_sommerfeld_coefficient_mJ_per_K2_per_mol_of_atoms": 1.75, "density_g_per_cm3": 8.18, "volume_Å3_per_atom": 28.12, "magnetic_order": "none", "formation_energy_with_spin_orbit_eV_per_atom": -0.707, "band_gap_with_spin_orbit_eV": 0.0, "states_at_fermi_level_with_spin_orbit_per_eV_per_atom": 0.72, "dimensions_of_bonding": 3, "is_polar": false, "nearest_neighbours_Å": {"Au–Au": 2.92, "Au–In": 3.05, "In–In": 3.05, "La–Au": 3.13}, "neighbours": {"La1": "4 Au (2 at 3.19 and 2 at 3.20 Å), 6 In (2 at 3.48, 2 at 3.49 and 2 at 3.50 Å) and 3 La (2 at 3.78 and 1 at 4.06 Å)", "La2": "2 Au at 3.13 Å, 8 In at 3.42 to 3.52 Å and 3 La (2 at 3.78 and 1 at 3.92 Å)", "Au": "1 Au at 2.92 Å, 2 In at 3.05 and 3.08 Å and 6 La (2 at 3.13, 2 at 3.19 and 2 at 3.20 Å)", "In1": "4 In (2 at 3.05 and 2 at 3.09 Å) and 4 La at 3.42 Å", "In2": "1 Au at 3.08 Å, 2 In at 3.09 and 3.10 Å and 6 La (2 at 3.48, 2 at 3.50 and 2 at 3.52 Å)", "In3": "1 Au at 3.05 Å, 2 In at 3.05 and 3.10 Å and 6 La (2 at 3.46, 2 at 3.49 and 2 at 3.50 Å)"}, "lowest_mixture_of_other_formulas": [{"formula": "La3In5", "space_group": "Cmcm", "share_of_atoms": 0.485, "formation_energy_eV_per_atom": -0.686, "structure_is_by_analogy": true}, {"formula": "LaAuIn", "space_group": "P-62m", "share_of_atoms": 0.364, "formation_energy_eV_per_atom": -0.866, "structure_is_from": "the Materials Project"}, {"formula": "La2Au2In", "space_group": "P4/mbm", "share_of_atoms": 0.151, "formation_energy_eV_per_atom": -0.899, "structure_is_by_analogy": true}], "energy_above_that_mixture_meV_per_atom": 89}, "structure": {"cell": {"a": 7.983, "b": 3.782, "c": 10.281, "beta": 94.61}, "sites": [["La", "2m", 0.2499, 0, 0.5551], ["La", "2m", 0.3301, 0, 0.1277], ["Au", "2n", 0.4353, 0.5, 0.3628], ["In", "1b", 0, 0.5, 0], ["In", "2n", 0.0508, 0.5, 0.3011], ["In", "2n", 0.3066, 0.5, 0.8406]], "relaxed_in": "r²SCAN", "before_relaxation": {"source": "a calculated one from the Alexandria database", "space_group": "P2/m", "cell": {"a": 8.041, "b": 3.746, "c": 10.341, "beta": 94.42}, "sites": [["La", "2m", 0.2477, 0, 0.5552], ["La", "2m", 0.3301, 0, 0.1275], ["Au", "2n", 0.4355, 0.5, 0.3629], ["In", "1b", 0, 0.5, 0], ["In", "2n", 0.0506, 0.5, 0.3023], ["In", "2n", 0.3077, 0.5, 0.841]]}}, "notes_on_the_results": {"notes": ["No lower state came from starting with parallel or opposed spins."]}, "run_times": {"relaxation_and_ground_state": ["The learned potential PET-MAD, first guess at the structure, which DFT may not use (11 atoms): 16 s on 4 vCPUs (AMD EPYC).", "Our DFT code, r²SCAN single point, 3 runs (11 atoms): from 11 s to 25 s (both of those: 120 k-points, light settings) on 4 vCPUs, summing to 53 s.", "Our DFT code, r²SCAN single point, 9 runs: from 9 s (11 atoms, 120 k-points, spin-polarised, light settings) to 29 s (22 atoms, 60 k-points, spin-polarised, light settings) on 16 vCPUs, summing to 2.5 min.", "Our DFT code, r²SCAN relaxation, 2 runs (11 atoms): 13 s (120 k-points, 6 steps) and 36 s (280 k-points, 5 steps) on 16 vCPUs.", "Our DFT code, r²SCAN single point with band energies (11 atoms, 144 k-points, bands at 234 k-points): 18 s on 16 vCPUs (AMD EPYC).", "Our DFT code, r²SCAN single point with density of states (11 atoms, 72 k-points, 576-point k-mesh for the density of states): 22 s on 16 vCPUs (Intel Xeon).", "Our DFT code, r²SCAN+SOC single point with density of states (11 atoms, 72 k-points, 576-point k-mesh for the density of states): 52 s on 16 vCPUs (AMD EPYC).", "Together these used 82 vCPU-minutes."]}}